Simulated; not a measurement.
{"formula": "Ni2BiTe", "space_group": "P-6m2", "property": "optical response and colour of a metal", "method": {"name": "r²SCAN", "program": "dft", "known_error": "In our tests on 21 metals, its reflectance near 633 nm missed the measured one by 4 percentage points in the median, but by 19 to 28 in copper, TiN and AuAl₂, and in an earlier test by 38 in VN."}, "notes": ["The spectrum is that of independent particles, without local fields or spin–orbit coupling. The free electrons' damping isn't calculated, but taken as 0.1 eV. The transitions between bands are smeared by 0.1 eV, and their lifetimes, which would smooth peaks and dips, are left out.", "A reflectance is a flat surface's at normal incidence, and the colour is that of its mirror reflection in daylight. They and ε are means over polarisations. The film is free-standing and has that mean ε, and the sunlight is AM1.5G. The sphere is far smaller than the wavelength, and a value for a range is a mean over photon energy. The dip is the lowest clear local minimum from 390 to 750 nm, and its place is only rough.", "The lowest plasmon is taken as the first energy at which ε₁ rises through zero with an ε₂ under 2, or under 5 if that zero is sharp. The strongest peak of energy loss can lie far higher. Over 8 eV ε₁ often grazes zero, so the plasmon can be many eV wide, and another zero could have counted. Its energy hasn't been tested against measurement."], "values": {"unscreened_plasma_energy_of_free_electrons_eV": 5.04, "least_unscreened_plasma_energy_over_polarisations_eV": 4.59, "polarisation_of_plasmon_and_onset": "across c", "lowest_plasmon_eV": 16.85, "interband_onset_eV": null, "reflectance_percent": {"450 nm": 47, "550 nm": 54, "633 nm": 65, "650 nm": 66}, "permittivity_at_633_nm": {"ε1": -8.7, "ε2": 15}, "dip_in_reflectance": {"wavelength_nm": 490, "reflectance_percent": 45}, "interband_ε2": {"0.5 eV": 107, "0.75 eV": 90, "1 eV": 43, "1.25 eV": 26, "1.5 eV": 23, "2 eV": 14, "3 eV": 14, "5 eV": 7.1}, "plasmonic_quality_−ε1/ε2_at_633_nm": 0.58, "colour_CIELAB": {"L*": 79, "a*": 6, "b*": 8, "C*": 10}, "sunlight_absorbed_by_an_opaque_piece_percent": 34, "daylight_through_a_10_nm_film_percent": 31, "width_of_hyperbolic_range_eV": 0.0, "absorption_of_a_small_sphere_in_water_um2_per_um3": {"400 to 700 nm": 19, "700 to 1350 nm": 4.2}, "mean_interband_ε2_from_800_to_2500_nm": 55}, "structure": {"cell": {"a": 4.053, "c": 5.26}, "sites": [["Ni", "2g", 0, 0, 0.2572], ["Bi", "1c", "1/3", "2/3", 0], ["Te", "1f", "2/3", "1/3", 0.5]], "relaxed_in": "r²SCAN", "starting_structure": "a calculated one, made by putting other elements into a structure from the Materials Project or the Crystallography Open Database and relaxing it with the learned potential PET-OMat"}, "ground_state": {"method": "r²SCAN", "program": "dft", "energy_above_hull_meV_per_atom": 34, "magnetic_order": "none"}, "notes_on_the_results": {"notes": ["The free electrons' plasma energy is 5.04 eV (5.3 across c and 4.6 along c). The plasmon is given for light polarised across c, where the crystal conducts best. That polarisation's ε₁ first rises through zero at 7.14 eV, but with an ε₂ of 4.5 that is too damped to count as a plasmon. With such a loss a zero counts only if its width is under a fifth of its energy, and this one's width is more than that energy. The lowest zero that is sharp, or has little loss, is the plasmon at 16.85 eV.", "Up to 8 eV, the mean ε₂ of the transitions between bands has a local peak of 110 at 0.6 eV. For light polarised across c, the ε₂ of the transitions between bands is already over 1 at 0.3 eV, the lowest energy that is looked at, so no onset is given. A clear window, in which it stays under 1 just above the plasmon, is looked for only where the plasmon lies under 5 eV.", "At 633 nm, depending on the polarisation, it reflects 62% across c and 71% along c, a contrast of 9 points.", "Between 0.5 and 5 eV, a small sphere of it in water absorbs with its most prominent peak at 2.40 eV, where its cross-section for each volume is 23 μm² per μm³ and ε is −0.91 + 6.6i for the polarisation that absorbs most. By 5 eV that cross-section has risen further, to 76. The sphere's plasmon needs ε₁ near −3.5 and a small ε₂.", "From 2.44 eV to 3.56 eV, ε₁ is negative for one polarisation and positive for another, and that is the widest of several such stretches. But to count as hyperbolic it has to be larger in size than ε₂ in both, and no such range is 0.05 eV wide. Within that stretch it comes nearest at 3.25 eV, where ε is −3.3 + 14i across c and 3.2 + 13i along c."]}, "run_times": {"this_property": ["r²SCAN single point with independent-particle optics (4 atoms, 968 k-points, 68 bands, k·p interpolation between the k-points): 91 s on 4 vCPUs (Intel Xeon)."]}}